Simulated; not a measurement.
{"subject": "Segregation of Ti in place of Si to the coincidence interface of Si-terminated CoSi2(111) with Ru(0001)", "series": ["Guests in place of Si at the coincidence interface of Si-terminated CoSi2(111) with Ru(0001), in which the guest changes", "Ti in place of Si at the interfaces of CoSi2 (fluorite), in which the other material or the faces that meet changes"], "method": "Plane-wave PAW r²SCAN, at a cutoff of 510 eV, with no spin–orbit coupling, zero-point energy or entropy. The periodic cell has 157 sites and one guest for every 0.86 nm² of the interface, 9.9 Å from its images. Its size is fixed, and its second interface, whose atoms are held, is 15.3 Å away across the CoSi2. The learned potential PET-MAD proposed forms at the interface from 48 starts. r²SCAN relaxed 6 of those forms, mostly the likeliest to be lowest. The perfect crystal, in a cell of 96 sites, was searched likewise. Throughout, the perfect crystal included, the guest replaces one Si atom. It may prefer another sort of site, which isn't compared here. A guest beside a vacancy wasn't tried, and a large one may lie lower there. Nor was it tried on the sites of the Ru or inside that, where it may lie lower. Relaxations ran to 0.015 eV/Å, looser than the program's default, on 4 k-points with a Gaussian smearing of 0.25 eV. Each energy is a single point on 27 k-points, at a smearing of 0.15 eV, with a search for lower electronic states, extrapolated to no smearing. In those the program solves a few k-points and interpolates to the rest, which isn't its default, and the search's trials take a coarser mesh. The other cells' meshes are about as dense. The other methods are such single points on r²SCAN's lowest structures, scaled to their own volume of CoSi2: PBEsol (390 eV, lengths × 0.9993) and RPBE (390 eV, lengths × 1.0144). Neighbours are an element's atoms up to 1.25 times as far as its nearest. A segregation energy is a form's energy less that of the guest's lowest form in the perfect crystal, so a negative one means that the interface binds it. Whether the guest would dissolve or precipitate isn't tested.", "known_errors": "In our tests on 6 cases at interfaces, twice the area moved the lowest segregation energy by 0.04 eV on average (8% of the mean size, and at most 0.11 eV), and the change in the work of separation by 0.07 eV on average (8% of the mean size, and at most 0.18 eV). Harder searches on other potentials found a form over 0.05 eV lower, in the bulk or at the interface, in none of 20 random cases, and on the faces in 4 of 20. None of those tests had a compound wire or SiO2. ", "lab_check": "Too few measurements could be compared to pass or fail our segregation energies at interfaces. Against the only one, a loosely measured enthalpy at Al's interface with Al₂O₃, r²SCAN bound the guest too weakly, by 57% of the measured size.", "clean_interface": {"method": "r²SCAN", "surface_cells_of_wire_and_partner": [7, 13], "angle_between_their_shortest_lattice_vectors_deg": 5.2, "wire_strain_percent": 0, "partner_principal_strains_percent": [2.0, 2.0], "wire_thickness_A": 15.3, "partner_thickness_A": 8.5, "wire_atoms_in_a_full_layer": 21, "wire_atoms_added_at_the_interface": 0, "wires_outer_layers": [{"atoms": 21, "spacing_from_the_partners_first_layer_A": 2.6}], "pairs_across_the_interface": {"Co-Ru": {"shortest_A": 2.7, "within_3.26_A": {"pairs_per_nm2": 17.5, "mean_A": 2.77}}, "Si-Ru": {"shortest_A": 2.28, "within_3.08_A": {"pairs_per_nm2": 29.2, "mean_A": 2.61}}}, "a_layer_of_the_wire": "It has 3 planes, over which its values are means. The outermost plane is 1.89 Å from the partner's first layer.", "work_of_separation_J_m2": 3.85, "work_of_parting_one_layer_within_the_wire_J_m2": 3.13, "found_by": "learned potentials' searches over translations and the number of the wire's formula units, with the lowest forms relaxed in r²SCAN. The orientation and termination were chosen, and the interface was kept sharp."}, "in_the_perfect_crystal": [{"form": "in place of Si", "r²SCAN": {"site_without_the_guest": {"neighbours": "4 Co at a mean 2.30 Å and 6 Si at a mean 2.66 Å", "Voronoi_volume_A3": 13.5}, "guest_to_neighbours_A": {"Co": [2.34, 2.35, 2.35, 2.35], "Si": [2.69, 2.69, 2.69, 2.69, 2.69, 2.69]}, "guest_Voronoi_volume_A3": 14.1, "largest_move_of_the_host_A": 0.05, "guest_Bader_charge_e": 1.43}}], "at_the_interface": [{"form": "in place of Si, 2.4 Å from the plane (the roomiest site)", "such_places_per_nm2": 3.5, "r²SCAN": {"site_without_the_guest": {"neighbours": "4 Co at a mean 2.34 Å and 6 Si at a mean 2.66 Å", "Voronoi_volume_A3": 13.6}, "guest_to_neighbours_A": {"Co": [2.34, 2.39, 2.41, 2.44], "Si": [2.63, 2.68, 2.7, 2.75, 2.77, 2.81]}, "guest_Voronoi_volume_A3": 14.4, "largest_move_of_the_host_A": 0.14, "guest_Bader_charge_e": 1.43, "segregation_energy_eV": -0.52}}, {"form": "in place of Si, 2.4 Å from the plane", "such_places_per_nm2": 1.17, "r²SCAN": {"site_without_the_guest": {"neighbours": "4 Co at a mean 2.30 Å, 6 Si at a mean 2.69 Å and 1 Ru at a mean 2.79 Å", "Voronoi_volume_A3": 13.0}, "guest_to_neighbours_A": {"Co": [2.34, 2.36, 2.36, 2.36], "Si": [2.69, 2.69, 2.69, 2.76, 2.76, 2.76], "Ru": [2.7]}, "guest_Voronoi_volume_A3": 13.5, "largest_move_of_the_host_A": 0.07, "guest_Bader_charge_e": 1.42, "segregation_energy_eV": -0.21}}, {"form": "in place of Si, 2.5 Å from the plane", "such_places_per_nm2": 3.5, "r²SCAN": {"site_without_the_guest": {"neighbours": "4 Co at a mean 2.32 Å and 6 Si at a mean 2.60 Å", "Voronoi_volume_A3": 13.0}, "guest_to_neighbours_A": {"Co": [2.32, 2.32, 2.32, 2.53], "Si": [2.54, 2.57, 2.66, 2.67, 2.69, 2.71]}, "guest_Voronoi_volume_A3": 13.7, "largest_move_of_the_host_A": 0.21, "guest_Bader_charge_e": 1.41, "segregation_energy_eV": 0.0}}, {"form": "in place of Si, 1.0 Å from the plane", "such_places_per_nm2": 3.5, "r²SCAN": {"site_without_the_guest": {"neighbours": "3 Co at a mean 2.28 Å, 3 Ru at a mean 2.62 Å and 3 Si at a mean 2.63 Å", "Voronoi_volume_A3": 13.1}, "guest_to_neighbours_A": {"Ru": [2.26, 2.77], "Co": [2.29, 2.3, 2.46], "Si": [2.62, 2.72, 2.75]}, "guest_Voronoi_volume_A3": 13.8, "largest_move_of_the_host_A": 0.08, "guest_Bader_charge_e": 1.35, "segregation_energy_eV": 0.61}}, {"form": "in place of Si, 0.9 Å from the plane", "such_places_per_nm2": 1.17, "r²SCAN": {"site_without_the_guest": {"neighbours": "3 Co at a mean 2.29 Å, 3 Ru at a mean 2.46 Å and 3 Si at a mean 2.72 Å", "Voronoi_volume_A3": 13.1}, "guest_to_neighbours_A": {"Co": [2.37, 2.37, 2.37], "Ru": [2.51, 2.51, 2.52], "Si": [2.73, 2.74, 2.74]}, "guest_Voronoi_volume_A3": 13.9, "largest_move_of_the_host_A": 0.08, "guest_Bader_charge_e": 1.39, "segregation_energy_eV": 0.63}}, {"form": "in place of Si, 0.9 Å from the plane (the tightest site)", "such_places_per_nm2": 3.5, "r²SCAN": {"site_without_the_guest": {"neighbours": "3 Co at a mean 2.27 Å, 3 Ru at a mean 2.51 Å and 3 Si at a mean 2.64 Å", "Voronoi_volume_A3": 12.4}, "guest_to_neighbours_A": {"Co": [2.27, 2.42, 2.43], "Ru": [2.36, 2.46, 2.76, 2.86], "Si": [2.61, 2.67, 2.85]}, "guest_Voronoi_volume_A3": 13.1, "largest_move_of_the_host_A": 0.12, "guest_Bader_charge_e": 1.35, "segregation_energy_eV": 0.64}}], "lowest_form": {"segregation_energy_eV": {"r²SCAN": -0.52, "PBEsol": -0.5, "RPBE": -0.49}, "agreement": "The methods agree on the sign. In r²SCAN, PBEsol and RPBE the interface binds the guest. They span 0.03 eV, or 6% of the largest."}, "cohesion": {"method": "The cell is parted between its two materials by 13 Å of vacuum, with a dipole correction, and relaxed. The change in the work of separation is the guest's energy on the faces less that in its lowest form at the interface (Rice and Wang's measure), so a positive one strengthens it and a negative one embrittles it. This is ideal brittle parting, with no plasticity, and it matters only as far as the guest gathers there. r²SCAN relaxed 7 forms on the faces, all but one from the potential. The two materials stay joined at the cell's second interface.", "lab_check": "This sort missed its lab check, of the sign of a guest's effect on adhesion. With the guest in the lowest form that counted on either face, r²SCAN (in some cases r²SCAN+rVV10) had the right sign in 12 of 13 cases where it lowers a measured adhesion, and in 6 of 11 where it raises one (3 of 11 before we found values on oxides' faces unsound, and stopped counting them). With the guest kept on the wire's face those were 9 of 13 and 9 of 11. Most of the measurements are loose, and a bare face can be far more reactive than a real one.", "with_the_guest_on_the_face_of_the_wire": {"form": "in place of Si, 2.9 Å beneath the outermost plane of the face of CoSi2", "r²SCAN": {"site_without_the_guest": {"neighbours": "4 Co at a mean 2.31 Å and 6 Si at a mean 2.65 Å", "Voronoi_volume_A3": 13.5}, "guest_to_neighbours_A": {"Co": [2.33, 2.36, 2.36, 2.37], "Si": [2.67, 2.67, 2.67, 2.71, 2.71, 2.72]}, "guest_Voronoi_volume_A3": 14.2, "largest_move_of_the_host_A": 0.1, "guest_Bader_charge_e": 1.43, "change_in_work_function_eV": 0.0, "segregation_energy_eV": -0.3}, "change_in_work_of_separation_eV_per_guest": {"r²SCAN": 0.22, "PBEsol": 0.24, "RPBE": 0.25}, "at_this_coverage": {"r²SCAN": {"J_m2": 0.04, "percent_of_the_clean_work": 1.1}}, "agreement": "The methods agree on the sign. In r²SCAN, PBEsol and RPBE it raises the work of separation of the interface. They span 0.03 eV, or 12% of the largest."}, "with_the_guest_on_the_face_of_the_other_material": {"form": "1.7 Å beyond the outermost plane of the face of Ru, with one Si site left empty on the other face", "r²SCAN": {"site_without_the_guest": {"neighbours": "3 Co at a mean 2.27 Å and 3 Si at a mean 2.60 Å"}, "guest_to_neighbours_A": {"Ru": [2.35, 2.36, 2.38]}, "largest_move_of_the_host_A": 0.11, "guest_Bader_charge_e": 1.1, "change_in_work_function_eV": -0.82, "segregation_energy_eV": 0.78}, "change_in_work_of_separation_eV_per_guest": {"r²SCAN": 1.3, "PBEsol": 1.37, "RPBE": 1.26}, "at_this_coverage": {"r²SCAN": {"J_m2": 0.24, "percent_of_the_clean_work": 6.3}}, "agreement": "The methods agree on the sign. In r²SCAN, PBEsol and RPBE it raises the work of this parting, which isn't the easiest. They span 0.11 eV, or 8% of the largest."}, "notes_on_the_results": {"doubts": ["The clean CoSi2 parts more easily within itself, so this isn't where the joint would break, and its own atoms may also gain by staying on the other face."]}}, "structure": {"about": "The lowest form at the interface, relaxed in r²SCAN, in Å, from the guest outwards. The interface is normal to z.", "cell": [[9.396, 3.255, 0.0], [-7.517, 6.51, 0.0], [5.638, -1.085, 23.791]], "atoms": "Ti 0.00 0.00 0.00; Co -1.99 -1.16 0.41; Co 0.04 2.19 0.96; Co 1.90 -1.23 0.83; Co 0.08 0.02 -2.44; Si -0.18 -2.26 1.32; Si -2.14 0.89 1.34; Si 0.04 2.16 -1.61; Si 1.90 -1.12 -1.65; Si 2.24 0.98 1.31; Si -1.83 -1.10 -1.84; Ru 0.40 -1.02 3.22; Si -1.81 3.24 -0.16; Si 1.91 3.18 -0.17; Si -1.72 -3.30 -0.34; Ru -1.17 1.24 3.35; Si -3.75 0.07 -0.35; Si 3.76 -0.11 -0.34; Si 1.91 -3.29 -0.19; Si -1.80 1.07 -3.30; Ru 1.38 1.53 3.34; Si 0.08 -2.16 -3.28; Si 1.91 1.08 -3.30; Ru -2.37 -1.25 3.10; Co -1.83 3.20 -2.46; Co 3.90 2.06 0.35; Ru 3.01 -0.79 3.21; Co -3.77 2.29 0.81; Co 1.89 3.25 -2.46; Co 0.15 -4.44 0.81; Co -3.72 0.03 -2.57; Co 1.92 -3.28 -2.45; Co -1.77 -3.30 -2.57; Co 3.78 -0.05 -2.57; Si -3.71 2.19 -1.66; Ru 1.91 -3.30 2.68; Si 4.01 -1.97 1.32; Si 0.04 -0.03 -4.79; Ru -0.83 -3.62 3.21; Ru -0.14 3.62 3.36; Ru -3.99 1.00 3.21; Ru 0.20 0.47 5.36; Si 0.03 4.29 -3.30; Si -3.70 -2.19 -3.30; Ru 4.11 1.75 3.09; Si 3.80 -2.23 -3.28; Ru -0.98 -1.98 5.25; Si -5.49 0.83 1.30; Co 5.74 -0.98 0.35; Ru 1.79 -1.77 5.29; Ru -2.60 0.23 5.28; Si 5.63 1.02 1.42; Co -1.83 1.07 -5.60; Co 0.05 -2.20 -5.57; Si -5.60 -1.11 -1.87; Co 1.91 1.06 -5.60; Si -1.84 3.22 -4.79; Si 1.92 3.22 -4.80; Si 5.70 -1.11 -1.87; Ru 2.98 0.79 5.27; Si -3.72 -0.02 -4.85; Si -1.83 -3.30 -4.85; Si 3.79 -0.03 -4.85; Ru -1.48 2.79 5.36; Ru 1.36 3.09 5.36; Ru 4.63 -3.15 3.26; Si -5.62 1.08 -3.28; Ru 5.81 -0.66 3.09; Si -1.83 -1.11 -6.31; Si 0.04 2.14 -6.38; Si 1.92 -1.12 -6.36; Ru 0.64 -4.18 5.29; Co 0.04 4.29 -5.60; Co -3.72 -2.20 -5.58; Ru 4.50 -1.47 5.26; Co 3.79 -2.21 -5.56; Ru 3.30 -3.97 5.30; Ru 0.35 -1.10 7.39; Ru -5.32 0.04 5.26; Ru -1.30 1.15 7.30; Ru 1.53 1.45 7.30; Ru -6.83 0.77 3.25; Si -3.72 2.14 -6.37; Ru 5.66 1.03 5.21; Si 7.49 -1.94 1.29; Ru -2.46 -1.34 7.37; Si -7.43 2.12 -1.66; Co -5.60 1.07 -5.57; Si -5.60 3.22 -4.78; Ru 3.07 -0.80 7.41; Si 0.05 -2.24 -7.86; Si -1.85 1.09 -7.89; Si 1.88 1.02 -7.89; Ru -0.85 -3.54 7.41; Ru 1.91 -3.30 7.46; Ru -4.02 0.94 7.41; Si -5.60 -1.11 -6.31; Si 5.68 -1.12 -6.31; Ru 4.27 1.70 7.37; Ru 2.65 4.01 7.39; Co -1.80 -1.10 -8.59; Co 0.03 2.13 -8.71; Si -3.72 -2.21 -7.86; Co 1.88 -1.16 -8.70; Si 0.07 4.28 -7.89; Si 3.76 -2.21 -7.86; Ru 7.22 -1.16 5.28; Ru 4.59 -3.06 7.39; Ru 0.19 0.64 9.31; Ru 5.79 -0.50 7.37; Si 0.05 -0.03 -9.50; Ru -0.99 -1.90 9.46; Si -5.59 1.07 -7.86; Co -3.74 2.18 -8.70; Ru -2.51 0.23 9.41; Ru -1.34 2.73 9.31; Ru 1.24 3.01 9.31; Ru 1.76 -1.64 9.57; Ru 2.94 0.88 9.41; Si -3.73 -0.04 -9.31; Si -1.84 -3.29 -9.31; Si -7.47 2.14 -6.37; Si 3.80 -0.04 -9.31; Si -1.85 3.19 -9.50; Co -5.65 -1.10 -8.60; Co 5.68 -1.17 -8.59; Ru 0.55 -4.26 9.57; Ru 4.57 -1.49 9.46; Ru 7.37 -2.75 7.30; Ru 4.03 3.25 9.46; Ru 3.42 -4.00 9.57; Si -1.83 -1.08 -10.83; Si 0.03 2.12 -10.97; Si 1.91 -1.16 -10.98; Si 0.07 -0.27 11.39; Si -5.61 3.21 -9.55; Ru 5.67 1.04 10.03; Co -7.44 2.12 -8.70; Si -3.75 2.14 -10.98; Co 0.03 2.12 11.69; Ru 7.17 -1.24 9.41; Si 3.67 -0.23 11.36; Si -3.83 0.14 11.36; Si 1.91 -3.30 11.37; Si 2.08 3.36 11.39; Co -1.95 -1.10 11.85; Si -7.51 -0.03 -9.50; Co -1.88 -3.25 -11.53; Co -3.76 -0.10 -11.53; Co 3.85 -0.05 -11.53; Si -5.66 -1.14 -10.83; Si 5.70 -1.17 -10.83; Co 3.81 2.02 11.85; Si 5.45 -3.23 11.39; Co 5.74 -1.06 11.85; Si -7.46 2.14 -10.98; Si 7.76 -0.05 11.36"}, "run_times": ["relaxations with the learned potential PET-MAD, which propose the guest's sites, 3 runs (96 to 157 atoms): 52 to 347 s each on 16 vCPUs (AMD EPYC, Intel Xeon).", "r²SCAN relaxation, 11 runs (96 to 157 atoms): 70 to 1,088 s each on 8 vCPUs (AMD EPYC, Intel Xeon).", "r²SCAN single point, with a search for lower electronic states, in the DFT code, 2 runs (96 atoms): 477 to 565 s each on 8 vCPUs (AMD EPYC).", "PBEsol stresses of the perfect crystal, for its lattice, in the DFT code (3 atoms): 6 s on 16 vCPUs (AMD EPYC).", "PBEsol single point, with a search for lower electronic states, in the DFT code, 2 runs (96 atoms): 176 to 286 s each on 8 vCPUs (AMD EPYC, Intel Xeon).", "RPBE stresses of the perfect crystal, for its lattice, in the DFT code (3 atoms): 6 s on 16 vCPUs (AMD EPYC).", "RPBE single point, with a search for lower electronic states, in the DFT code, 2 runs (96 atoms): 163 to 330 s each on 8 vCPUs (AMD EPYC, Intel Xeon).", "r²SCAN single point, with a search for lower electronic states, in the DFT code, 8 runs (157 atoms): 865 to 1,864 s each on 16 vCPUs (AMD EPYC, AMD EPYC 9755, Intel Xeon).", "PBEsol single point, with a search for lower electronic states, in the DFT code, 4 runs (157 atoms): 31 to 41 s each on one H100.", "PBEsol single point, with a search for lower electronic states, in the DFT code (157 atoms): 26 s on one H200.", "RPBE single point, with a search for lower electronic states, in the DFT code, 4 runs (157 atoms): 30 to 39 s each on one H100.", "RPBE single point, with a search for lower electronic states, in the DFT code (157 atoms): 28 s on one H200.", "r²SCAN relaxation (157 atoms): 15 s on one H200.", "r²SCAN relaxation, 9 runs (157 atoms): 14 to 32 s each on one H100.", "r²SCAN single point, with a search for lower electronic states, in the DFT code, 3 runs (157 atoms): 81 to 120 s each on one H100.", "PBEsol single point, with a search for lower electronic states, in the DFT code (157 atoms): 888 s on 16 vCPUs (Intel Xeon).", "RPBE single point, with a search for lower electronic states, in the DFT code (157 atoms): 1,054 s on 16 vCPUs (Intel Xeon)."]}